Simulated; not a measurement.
{"formula": "Ca2Co2RhIr2B4", "space_group": "Fmmm", "property": "optical response and colour of a metal", "method": {"name": "r²SCAN", "program": "dft", "known_error": "In our tests on 21 metals, its reflectance near 633 nm missed the measured one by 4 percentage points in the median, but by 19 to 28 in copper, TiN and AuAl₂, and in an earlier test by 38 in VN."}, "notes": ["The spectrum is that of independent particles, without local fields or spin–orbit coupling. The free electrons' damping isn't calculated, but taken as 0.1 eV. The transitions between bands are smeared by 0.1 eV, and their lifetimes, which would smooth peaks and dips, are left out.", "A reflectance is a flat surface's at normal incidence, and the colour is that of its mirror reflection in daylight. They and ε are means over polarisations. The film is free-standing and has that mean ε, and the sunlight is AM1.5G. The sphere is far smaller than the wavelength, and a value for a range is a mean over photon energy.", "The lowest plasmon is taken as the first energy at which ε₁ rises through zero with an ε₂ under 2, or under 5 if that zero is sharp. The strongest peak of energy loss can lie far higher. Over 8 eV ε₁ often grazes zero, so the plasmon can be many eV wide, and another zero could have counted. Its energy hasn't been tested against measurement.", "The remaining notes are on the crystal's structure and ground state.", "r²SCAN puts the magnetic metals Cr, Fe and Co too low in energy beside many of their compounds, so one that has been made can seem unstable, most of all where that element is among its competing phases."], "values": {"unscreened_plasma_energy_of_free_electrons_eV": 3.13, "least_unscreened_plasma_energy_over_polarisations_eV": 2.9, "polarisation_of_plasmon_and_onset": "along c", "lowest_plasmon_eV": 17.15, "interband_onset_eV": null, "reflectance_percent": {"450 nm": 46, "550 nm": 47, "633 nm": 50, "650 nm": 51}, "permittivity_at_633_nm": {"ε1": 1.1, "ε2": 17}, "interband_ε2": {"0.5 eV": 32, "0.75 eV": 30, "1 eV": 30, "1.25 eV": 29, "1.5 eV": 23, "2 eV": 17, "3 eV": 11, "5 eV": 6.7}, "colour_CIELAB": {"L*": 75, "a*": 2, "b*": 3, "C*": 3}, "sunlight_absorbed_by_an_opaque_piece_percent": 48, "daylight_through_a_10_nm_film_percent": 29, "width_of_hyperbolic_range_eV": 0.0, "absorption_of_a_small_sphere_in_water_um2_per_um3": {"400 to 700 nm": 17, "700 to 1350 nm": 5.6}, "mean_interband_ε2_from_800_to_2500_nm": 29}, "structure": {"cell": {"a": 5.35, "b": 9.724, "c": 10.806}, "sites": [["Ca", "8i", 0, 0, 0.3547], ["Co", "8f", 0.25, 0.25, 0.25], ["Rh", "4a", 0, 0, 0], ["Ir", "8e", 0.25, 0.25, 0], ["B", "16m", 0, 0.1649, 0.1375]], "relaxed_in": "r²SCAN", "starting_structure": "a calculated one from the Open Quantum Materials Database"}, "ground_state": {"method": "r²SCAN", "program": "dft", "energy_above_hull_meV_per_atom": 81, "magnetic_order": "none"}, "notes_on_the_results": {"notes": ["The free electrons' plasma energy is 3.13 eV (2.9 along a, 3.2 along b and 3.3 along c). The plasmon is given for light polarised along c, where the crystal conducts best. That polarisation's ε₁ first rises through zero at 0.55 eV, but with an ε₂ of 46 that is too damped to count as a plasmon. The lowest zero that is sharp, or has little loss, is the plasmon at 17.15 eV.", "For light polarised along c, the ε₂ of the transitions between bands is already over 1 at 0.3 eV, the lowest energy that is looked at, so no onset is given. A clear window, in which it stays under 1 just above the plasmon, is looked for only where the plasmon lies under 5 eV.", "At 633 nm, by axis, ε is 3.7 + 15i along a, 0.06 + 16i along b and −0.59 + 20i along c. Depending on the polarisation, it reflects 45% along a, 50% along b and 54% along c, a contrast of 9 points.", "The absorption of a small sphere of it in water has no strong, clear peak between 0.5 and 5 eV, but rises to 54 μm² per μm³ by 5 eV. The sphere's plasmon needs ε₁ near −3.5 and a small ε₂.", "From 4.16 eV to 5.68 eV, ε₁ is negative for one polarisation and positive for another, and that is the widest of several such stretches. But to count as hyperbolic it has to be larger in size than ε₂ in both, and no such range is 0.05 eV wide. Within that stretch it comes nearest at 4.48 eV, where ε is −1.3 + 8.8i along a, 1.4 + 5.9i along b and 2.3 + 8.6i along c."]}, "run_times": {"this_property": ["r²SCAN single point with independent-particle optics (11 atoms, 8×8×8 k-mesh, 139 bands, k·p interpolation between the k-points): 3.4 min on 4 vCPUs (Intel Xeon)."]}}